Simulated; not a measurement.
{"formula": "MgGe2O5", "space_group": "P-1", "property": "point defect", "of": {"defect": "Cl on O's site", "site": ["O", "2i", 0.3122, 0.359, 0.6218]}, "method": {"name": "HSE06 supercell at one k-point, with the atoms held where r²SCAN left them after a search in PBEsol, and corrected for its size", "program": "VASP 6.6.1, with our DFT code for the band gap and the permittivities, and pydefect 0.10.1 for the correction"}, "notes": ["Only the nearest neighbours are listed, so longer bonds may be left out.", "The remaining notes are on the crystal's structure and ground state.", "The gap in r²SCAN is typically 20 to 30% too narrow, by our tests."], "caution": "Some of these results are doubtful; see the notes after them.", "values": {"host_band_gap_eV": 4.66, "stable_charges": [1, -1], "further_charges_may_be_stable": true, "transition_levels": [{"charges": "+1/-1", "above_valence_band_eV": 4.54, "below_conduction_band_eV": 0.12}]}, "structure": {"cell": {"a": 5.081, "b": 5.491, "c": 6.727, "alpha": 105.87, "beta": 97.64, "gamma": 111.55}, "sites": [["Mg", "2i", 0.3628, 0.7321, 0.2604], ["Ge", "1a", 0, 0, 0], ["Ge", "1b", 0, 0, 0.5], ["Ge", "2i", 0.3083, 0.678, 0.7593], ["O", "2i", 0.0087, 0.356, 0.1507], ["O", "2i", 0.1215, 0.9542, 0.2504], ["O", "2i", 0.2847, 0.8559, 0.5776], ["O", "2i", 0.3122, 0.359, 0.6218], ["O", "2i", 0.408, 0.1965, 0.0045]], "relaxed_in": "r²SCAN", "starting_structure": "a guess, made by putting other elements into another crystal's structure, and relaxing or resizing it with learned potentials"}, "ground_state": {"method": "r²SCAN", "program": "our DFT code", "energy_above_hull_meV_per_atom": 33, "magnetic_order": "none"}, "notes_on_the_results": {"notes": ["Charges from +1 to −1 were calculated, in a supercell of 80 atoms whose images lie 9.6 Å apart. There, at one mean-value k-point, away from Γ, VASP relaxed 13 defect structures with PBEsol, and then, with r²SCAN, the best at each charge that the defect held. A relaxation stops, often at its first step in the second functional, once it is predicted to gain under 4 meV more in the first or 8 meV in the second, and that gain is counted. One that runs out of steps may have up to 50 meV left. The size correction (after Kumagai and Oba) uses a static permittivity of 10.5 to 12.9 by axis. Of three sites it is on the one that is lowest at a charge of +1, by 0.16 and 0.95 eV in PBEsol. Its other charges were started only there, and on another site its levels may differ. Of the five sites that O has, only three were calculated.", "VASP then ran HSE06 on three of the defect's structures and on the perfect cell, with the atoms held. Those are the states that were stable in r²SCAN or might become so, and the hybrid hasn't tested any other charge. The valence-band top is the perfect cell's highest level, moved by r²SCAN's step from its k-point to the true top, and the gap of 4.7 eV is HSE06's by our DFT code.", "As the Fermi level rises through the gap, the defect's charge goes from +1 to −1. (+1/−1) lies 4.54 eV above the valence-band top and 0.12 eV below the conduction-band bottom. It takes more than one electron at once, but there the charge 0 lies 0.09 eV higher by a hydrogen-like estimate, so near that a negative U isn't shown.", "Counting from the valence-band top, the study from r²SCAN's energies, in the same gap, has (+1/0) at 4.51 eV; (0/−1) at 4.57 eV. That study's energy at a charge of 0 isn't plain r²SCAN's, whose self-interaction tends to spread a carrier. The trapped electron's energy is taken from its orbital, as calculated in the same structure without that carrier. Not all of that study's levels are settled.", "At a charge of +1, it has 2 Ge at 2.20 to 2.41 Å and 1 Mg at 2.34 Å, where O had 2 Ge at 1.75 to 1.88 Å and 1 Mg at 2.02 Å, and lies 0.4 Å off the site. At a charge of −1, it has 2 Ge at 2.13 to 2.57 Å and 1 Mg at 2.34 Å, where O had 2 Ge at 1.75 to 1.88 Å and 1 Mg at 2.02 Å, and lies 0.3 Å off the site.", "At a charge of −1 the extra electrons spread widely from each of the search's usual starting structures that settled in PBEsol, whose conduction band lies too low. So four distorted starting structures were relaxed again at a k-point where that band lies 0.69 eV higher. The lowest structure that kept those electrons localised was relaxed in r²SCAN at the usual k-point, and kept them there too.", "A charge of 0 came out stable in r²SCAN, and here its energy is only an estimate, so the level that skips it may be false.", "HSE06 often makes so wide a gap too narrow, by a few tenths of an eV or, in the widest, by over 2 eV, so levels may lie further from one edge or both than is given, and one just inside the true gap may be missed.", "The remaining notes are on the crystal's structure and ground state.", "Learned potentials relaxed some other structures of this formula and put them higher, and DFT didn't calculate them, so one may still be lower."], "on_the_method": {"known_error": "Twenty donors' levels were 0.13 eV from measured ones on average, but the eight deeper than 0.1 eV were 0.3 off and the worst 1.2."}}, "run_times": {"this_property": ["Our DFT code, r²SCAN single point (16 atoms, 60 k-points): 7 s on 4 vCPUs (AMD EPYC).", "Our DFT code, HSE06 single point with band energies (16 atoms, 48 k-points, bands at 1 k-point): 63 s on 16 vCPUs (AMD EPYC).", "Our DFT code, r²SCAN single point with band energies (16 atoms, 120 k-points, bands at 4 k-points): 7 s on 16 vCPUs (AMD EPYC).", "Our DFT code, r²SCAN DFPT Γ-point phonons, permittivity and Born charges with their ground state (16 atoms, 60 k-points, further k-points of its own for the field's response): 37 s on 16 vCPUs (AMD EPYC).", "pydefect, finite-size charge corrections, 21 runs: 2 to 4 s each on 4 vCPUs (AMD EPYC), summing to 54 s.", "Its runs, timed or not, include those on the perfect crystal, and the semilocal search for the defect's structures."]}}